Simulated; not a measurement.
{"title": "Infrared bands before and after a step. Later ligand exchange, on amorphous SiO₂ with 4.1 OH per nm²: first HfCp(NMe₂)₃ binds at O–H and loses NMe₂ as HNMe₂; then the grafted group loses NMe₂ as HNMe₂ to another O–H; and in this step the grafted group loses NMe₂ as HNMe₂ to another O–H", "sort": "later ligand exchange", "process": "Steps of this sort occur in a precursor's half-cycle of atomic layer deposition. These molecules and this surface are one of many combinations that were calculated for comparison, and need not be a working process.", "equation": "O–H* + (O)₂Hf(C₅H₅)(NMe₂)* → (O)₃Hf(C₅H₅)* + HNMe₂", "notation": "A star marks what is bound to the surface. The atoms before a grafted atom count the surface's hydrogens that its ligands have taken, and it may be bonded to more. Cp is cyclopentadienyl and NMe₂ is dimethylamido.", "surface": "amorphous SiO₂ with 4.1 OH per nm², carrying the product of O–H* + HfCp(NMe₂)₃ → O–Hf(C₅H₅)(NMe₂)₂* + HNMe₂, and then of O–H* + O–Hf(C₅H₅)(NMe₂)₂* → (O)₂Hf(C₅H₅)(NMe₂)* + HNMe₂. Its Hf atom is bonded to two O of the face's own", "molecules": ["HfCp(NMe₂)₃, (cyclopentadienyl)tris(dimethylamido)hafnium", "HNMe₂, dimethylamine"], "series": [{"series": "on several surfaces: first HfCp(NMe₂)₃ binds at X–H and loses NMe₂ as HNMe₂; then the grafted group loses NMe₂ as HNMe₂ to another X–H; and in this step the grafted group loses NMe₂ as HNMe₂ to another X–H", "what_changes": "the surface", "here": "amorphous SiO₂ with 4.1 OH per nm²"}, {"series": "on amorphous SiO₂ with 4.1 OH per nm²: first M(C₅H₅)(NMe₂)₃ binds at O–H and loses NMe₂ as HNMe₂; then the grafted group loses NMe₂ as HNMe₂ to another O–H; and in this step the grafted group loses NMe₂ as HNMe₂ to another O–H", "what_changes": "the central atom M", "here": "Hf"}, {"series": "on amorphous SiO₂ with 4.1 OH per nm²: first a precursor of Hf binds at O–H and loses NMe₂ as HNMe₂; then the grafted group loses NMe₂ as HNMe₂ to another O–H; and in this step the grafted group loses NMe₂ as HNMe₂ to another O–H", "what_changes": "the rest of the precursor", "here": "HfCp(NMe₂)₃"}, {"series": "on amorphous SiO₂ with 4.1 OH per nm²: HfCp(NMe₂)₃ loses one NMe₂ after another, the first as it arrives from the gas", "what_changes": "the number of ligands already lost", "here": 2}], "method": {"structures": "The slab was cut from a glass that the learned potential PET-MAD-S 1.6 quenched from the melt, and that r²SCAN+rVV10 relaxed to zero stress. Its lower part is held, and the cut bonds there are capped with H or OH. That potential chose which silanols to condense, and annealed the top, and r²SCAN+rVV10 then chose among several forms. This is one patch of 1.5 nm² of one glass, whose sites differ from each other and from other patches'. It has strained small rings, and hollows about 5 Å deep. The first exchange was kept to silanols with another Si's within 3.2 Å, so that a second is in reach. A learned potential (or in a few steps a rule) proposed the step's product, and r²SCAN+rVV10 in our DFT code relaxed it and the surface before the step. Lower forms may exist. The periodic cell is 12.05 by 12.04 Å at 91°, with about 10 Å of vacuum along z. For this record each method relaxed all but the 34 held atoms again, in that same cell, by our quasi-Newton optimiser on VASP's forces, to 0.015 eV/Å unless a doubt says otherwise.", "dft": "Plane-wave PAW DFT in VASP 6.6.1, with a cutoff of 520 eV, the Γ point alone, Gaussian smearing of 0.01 eV, a dipole correction, and no spin unless a note says so. A value is r²SCAN+rVV10's unless it names another method.", "vibrations": "Each method's force constants are from central differences of its forces, at ±0.03 Å, or ±0.015 Å for an H on C, N, O, F or another H. Only the atoms whose positions are listed move: the added and the reacting groups, some other groups whose bond to H the step stretches, shortens or turns, and some of the atoms that hold them. The others are held in place, and atoms that a translation of the slab relates share their constants.", "bands": "A band gathers nearby modes with one assignment, and gives their summed intensity and their mean wavenumber, weighted by the intensities of r²SCAN+rVV10's modes. Another method's modes, and those with every moving H replaced by D, are matched by overlap, and left out where that is poor. Modes under 300 cm⁻¹ aren't given, nor the slab's own, nor most that are dark because like groups move out of phase. A band's coupling is the kinetic energy that the held neighbours would have as free masses, as a share of its own. It's stated from 4%, where the band is less sure, and the band is left out from 8%, or from 30% for a ligand's own motion. Some that are given still lie among the slab's own phonons, and would mix with them.", "assignments": "Our code makes the assignments, by each bond's share of the potential energy and the bends' kinetic energies. Shares are rough for bends, and for bonds in a ring or a bridge, so a name with a share under half is unsure too. “On” lists a group's bonded neighbours, and a dash says nothing of a bond's order. Symmetric and antisymmetric compare a bridge's bonds to like atoms, and otherwise the like bonds of the atom that is named first. A skeletal bend changes the directions of the named atom's bonds to heavy atoms. Its share is scaled down above 1100 cm⁻¹, where such motion is mostly recoil. A group is called hydrogen-bonded if its H points towards a C, N, O or F within 2.2 Å, and weakly so within 2.6 Å. Those limits are 2.3 and 2.9 Å for a heavier chalcogen or halogen, and 1.8 and 2.05 Å for a hydride. A force constant is the Cartesian one between the bond's two atoms, along the bond, and not a valence one.", "intensities": "An intensity is the usual double-harmonic one, per mole of cells, for only the named directions of the field. The normal one is from the slope of the whole cell's dipole, so it includes the slab's screening, and is that for a field in the vacuum. The in-plane one sums both directions, from PBEsol's Born charges by perturbation theory, with no dipole correction. These are rough on so few k-points, and what their sum misses zero by is taken off the slab's own heavy atoms. ", "anharmonicity": "“With anharmonicity” is an estimate for stretches of H, which takes each bond as a Morse oscillator whose exponent is from DFT's forces at ±0.06 Å, with one exponent for all of a carbon's H. It's rough for hydrogen-bonded groups."}, "known_errors": ["Against 27 measured bands of groups on oxides and nitrides, mostly as powders or films, r²SCAN+rVV10's wavenumbers (with anharmonicity for stretches of H, and otherwise harmonic) are a median 1.5% off, or 27 cm⁻¹, with 11 too high. 25 are within 6%, and the worst is 9% off. Of 24 differences of 20 cm⁻¹ or more between like bands, 19 have the right sign, and their median error is 60%. 2 more measured bands couldn't be matched with a calculated one. 1 hadn't finished, and couldn't turn the verdict. That missed our marks, which were a median of 2.5%, nine in ten within 6%, four signs in five, and differences to 50%.", "Intensities weren't checked on surfaces. In 21 measured bands of 8 small gases, r²SCAN+rVV10's are a median 18% off, and lie between 0.7 and 1.6 times the measured ones, which are themselves unsure by 10 to 20%.", "On 10 structures, letting one more shell of atoms move moved the bands above 1200 cm⁻¹ by a median of under 0.1% (at most 0.9%), and moved or split the lower ones by a median 0.7% (at most 7.4%). The former's intensities of over 10 km/mol changed by a median of under 1% (at most 87%).", "On 10 structures, a cutoff of 800 eV with finer grids (or on a metal a finer k-mesh and semicore shells) moved the bands above 1200 cm⁻¹ by a median 0.4% (at most 0.9%), and moved or split the lower ones by a median 0.2% (at most 2.1%). The former's intensities of over 10 km/mol changed by a median 3% (at most 25%).", "Wavenumbers are unscaled, and are for this one structure at rest, with its periodic images moving in phase. Overtones, Fermi resonances, line widths, temperature, other conformers and sites, and coupling to groups that are held are all left out."], "before_the_step": {"moving_atoms": "HfSi₅C₇H₁₅NO₆", "modes_given": "54 of 105", "bands": [{"assignment": "O–H stretch of weakly hydrogen-bonded OH on Si", "at": "O90", "modes": 1, "harmonic_per_cm": {"r²SCAN+rVV10": 3761, "rev-vdW-DF2": 3626, "PBEsol": 3632}, "with_anharmonicity_per_cm": 3570, "harmonic_with_D_per_cm": 2738, "normal_intensity_km_per_mol": {"r²SCAN+rVV10": 0.2, "rev-vdW-DF2": 0.4, "PBEsol": 0.0}, "in_plane_intensity_km_per_mol": {"PBEsol": 320}, "bond_Å": {"r²SCAN+rVV10": 0.965, "rev-vdW-DF2": 0.976, "PBEsol": 0.977}, "force_constant_eV_per_Å2": 48.3, "hydrogen_bond": "2.50 Å from H to O"}, {"assignment": "O–H stretch of hydrogen-bonded OH on Si", "at": "O93 O95", "modes": 2, "harmonic_per_cm": {"r²SCAN+rVV10": 3612, "rev-vdW-DF2": 3449, "PBEsol": 3375}, "range_per_cm": [3600, 3625], "by_field_per_cm": {"normal": 3604, "in_plane": 3612}, "with_anharmonicity_per_cm": 3393, "harmonic_with_D_per_cm": 2632, "normal_intensity_km_per_mol": {"r²SCAN+rVV10": 25, "rev-vdW-DF2": 25, "PBEsol": 33}, "in_plane_intensity_km_per_mol": {"PBEsol": 2400}, "bond_Å": {"r²SCAN+rVV10": 0.971, "rev-vdW-DF2": 0.984, "PBEsol": 0.99}, "force_constant_eV_per_Å2": 45.0, "hydrogen_bond": "1.98 Å from H to O"}, {"assignment": "O–H stretch of hydrogen-bonded OH on Si", "at": "O97", "modes": 1, "harmonic_per_cm": {"r²SCAN+rVV10": 3409, "rev-vdW-DF2": 3261, "PBEsol": 3113}, "with_anharmonicity_per_cm": 3156, "harmonic_with_D_per_cm": 2485, "normal_intensity_km_per_mol": {"r²SCAN+rVV10": 0.0, "rev-vdW-DF2": 0.1, "PBEsol": 0.1}, "in_plane_intensity_km_per_mol": {"PBEsol": 2200}, "bond_Å": {"r²SCAN+rVV10": 0.98, "rev-vdW-DF2": 0.993, "PBEsol": 1.003}, "force_constant_eV_per_Å2": 40.2, "hydrogen_bond": "1.66 Å from H to O"}, {"assignment": "C–H stretch of CH on two C and Hf", "at": "C101 C102 C103 C104 C105", "modes": 5, "harmonic_per_cm": {"r²SCAN+rVV10": 3219, "rev-vdW-DF2": 3136, "PBEsol": 3146}, "range_per_cm": [3198, 3230], "with_anharmonicity_per_cm": 3094, "harmonic_with_D_per_cm": 2387, "normal_intensity_km_per_mol": {"r²SCAN+rVV10": 0.2, "rev-vdW-DF2": 0.2, "PBEsol": 0.4}, "in_plane_intensity_km_per_mol": {"PBEsol": 22}, "bond_Å": {"r²SCAN+rVV10": 1.082, "rev-vdW-DF2": 1.09, "PBEsol": 1.092}, "force_constant_eV_per_Å2": 33.6}, {"assignment": "antisymmetric C–H stretch of CH₃ on N", "at": "C111 C113", "modes": 2, "harmonic_per_cm": {"r²SCAN+rVV10": 3066, "rev-vdW-DF2": 2987, "PBEsol": 3000}, "range_per_cm": [3054, 3083], "with_anharmonicity_per_cm": 2935, "harmonic_with_D_per_cm": 2271, "normal_intensity_km_per_mol": {"r²SCAN+rVV10": 1.0, "rev-vdW-DF2": 0.7, "PBEsol": 0.7}, "in_plane_intensity_km_per_mol": {"PBEsol": 46}, "bond_Å": {"r²SCAN+rVV10": 1.095, "rev-vdW-DF2": 1.104, "PBEsol": 1.105}, "force_constant_eV_per_Å2": 29.2}, {"assignment": "antisymmetric C–H stretch of CH₃ on N", "at": "C111 C113", "modes": 2, "harmonic_per_cm": {"r²SCAN+rVV10": 3010, "rev-vdW-DF2": 2922, "PBEsol": 2936}, "range_per_cm": [3008, 3016], "by_field_per_cm": {"normal": 3009, "in_plane": 3014}, "with_anharmonicity_per_cm": 2879, "harmonic_with_D_per_cm": 2227, "normal_intensity_km_per_mol": {"r²SCAN+rVV10": 29, "rev-vdW-DF2": 26, "PBEsol": 23}, "in_plane_intensity_km_per_mol": {"PBEsol": 4.8}, "bond_Å": {"r²SCAN+rVV10": 1.099, "rev-vdW-DF2": 1.108, "PBEsol": 1.11}, "force_constant_eV_per_Å2": 28.2}, {"assignment": "symmetric C–H stretch of CH₃ on N", "at": "C111 C113", "modes": 2, "harmonic_per_cm": {"r²SCAN+rVV10": 2955, "rev-vdW-DF2": 2875, "PBEsol": 2886}, "with_anharmonicity_per_cm": 2823, "harmonic_with_D_per_cm": 2122, "normal_intensity_km_per_mol": {"r²SCAN+rVV10": 1.3, "rev-vdW-DF2": 1.3, "PBEsol": 2.2}, "in_plane_intensity_km_per_mol": {"PBEsol": 200}, "bond_Å": {"r²SCAN+rVV10": 1.099, "rev-vdW-DF2": 1.109, "PBEsol": 1.11}, "force_constant_eV_per_Å2": 28.0}, {"assignment": "antisymmetric deformation of CH₃ on N", "at": "C111 C113", "modes": 3, "harmonic_per_cm": {"r²SCAN+rVV10": 1488, "rev-vdW-DF2": 1443, "PBEsol": 1423}, "range_per_cm": [1473, 1501], "by_field_per_cm": {"normal": 1473, "in_plane": 1492}, "harmonic_with_D_per_cm": 1067, "normal_intensity_km_per_mol": {"r²SCAN+rVV10": 13, "rev-vdW-DF2": 10, "PBEsol": 12}, "in_plane_intensity_km_per_mol": {"PBEsol": 42}}, {"assignment": "bend of CH on two C and Hf", "at": "C101 C102 C103 C104 C105", "share_percent": 43, "mixed_with": "C–C stretch of CH on two C and Hf (24%); antisymmetric deformation of CH₃ on N (20%)", "modes": 3, "harmonic_per_cm": {"r²SCAN+rVV10": 1463, "rev-vdW-DF2": 1424, "PBEsol": 1416}, "range_per_cm": [1460, 1467], "normal_intensity_km_per_mol": {"r²SCAN+rVV10": 0.5, "rev-vdW-DF2": 2.3, "PBEsol": 2.4}, "in_plane_intensity_km_per_mol": {"PBEsol": 17}}, {"assignment": "umbrella of CH₃ on N", "at": "C111 C113", "modes": 2, "harmonic_per_cm": {"r²SCAN+rVV10": 1443, "rev-vdW-DF2": 1404, "PBEsol": 1382}, "range_per_cm": [1422, 1450], "harmonic_with_D_per_cm": 1095, "normal_intensity_km_per_mol": {"r²SCAN+rVV10": 0.5, "rev-vdW-DF2": 0.3, "PBEsol": 0.0}, "in_plane_intensity_km_per_mol": {"PBEsol": 2.0}}, {"assignment": "bend of CH on two C and Hf", "at": "C101 C102 C103 C104 C105", "modes": 1, "harmonic_per_cm": {"r²SCAN+rVV10": 1280, "rev-vdW-DF2": 1244, "PBEsol": 1228}, "harmonic_with_D_per_cm": 1004, "normal_intensity_km_per_mol": {"r²SCAN+rVV10": 0.0, "rev-vdW-DF2": 0.0, "PBEsol": 0.0}, "in_plane_intensity_km_per_mol": {"PBEsol": 0.1}}, {"assignment": "rock of CH₃ on N", "at": "C111 C113", "share_percent": 64, "mixed_with": "antisymmetric deformation of CH₃ on N (16%)", "modes": 1, "harmonic_per_cm": {"r²SCAN+rVV10": 1278, "rev-vdW-DF2": 1239, "PBEsol": 1234}, "normal_intensity_km_per_mol": {"r²SCAN+rVV10": 0.8, "rev-vdW-DF2": 0.6, "PBEsol": 0.5}, "in_plane_intensity_km_per_mol": {"PBEsol": 29}}, {"assignment": "antisymmetric N–C stretch of CH₃ on N", "at": "C111 C113", "share_percent": 72, "mixed_with": "rock of CH₃ on N (17%)", "modes": 1, "harmonic_per_cm": {"r²SCAN+rVV10": 1158, "rev-vdW-DF2": 1131, "PBEsol": 1163}, "harmonic_with_D_per_cm": 1150, "normal_intensity_km_per_mol": {"r²SCAN+rVV10": 1.3, "rev-vdW-DF2": 1.6, "PBEsol": 2.5}, "in_plane_intensity_km_per_mol": {"PBEsol": 52}, "bond_Å": {"r²SCAN+rVV10": 1.453, "rev-vdW-DF2": 1.459, "PBEsol": 1.449}, "force_constant_eV_per_Å2": 19.9}, {"assignment": "C–C stretch of CH on two C and Hf", "at": "C102 C103 C104 C105", "share_percent": 53, "modes": 1, "harmonic_per_cm": {"r²SCAN+rVV10": 1148, "rev-vdW-DF2": 1123, "PBEsol": 1133}, "harmonic_with_D_per_cm": 1088, "normal_intensity_km_per_mol": {"r²SCAN+rVV10": 2.8, "rev-vdW-DF2": 0.0, "PBEsol": 0.0}, "in_plane_intensity_km_per_mol": {"PBEsol": 0.8}, "bond_Å": {"r²SCAN+rVV10": 1.416, "rev-vdW-DF2": 1.422, "PBEsol": 1.419}, "force_constant_eV_per_Å2": 29.0}, {"assignment": "rock of CH₃ on N", "at": "C111 C113", "modes": 1, "harmonic_per_cm": {"r²SCAN+rVV10": 1147, "rev-vdW-DF2": 1111, "PBEsol": 1099}, "harmonic_with_D_per_cm": 927, "normal_intensity_km_per_mol": {"r²SCAN+rVV10": 1.2, "rev-vdW-DF2": 1.9, "PBEsol": 0.9}, "in_plane_intensity_km_per_mol": {"PBEsol": 0.2}}, {"assignment": "bend of OH on Si", "at": "O95", "share_percent": 77, "modes": 1, "harmonic_per_cm": {"r²SCAN+rVV10": 1141, "rev-vdW-DF2": 1140, "PBEsol": 1171}, "normal_intensity_km_per_mol": {"r²SCAN+rVV10": 27, "rev-vdW-DF2": 18, "PBEsol": 23}, "in_plane_intensity_km_per_mol": {"PBEsol": 82}}, {"assignment": "bend of CH on two C and Hf", "at": "C101 C102 C103 C104 C105", "share_percent": 78, "mixed_with": "C–C stretch of CH on two C and Hf (19%)", "modes": 2, "harmonic_per_cm": {"r²SCAN+rVV10": 1082, "rev-vdW-DF2": 1053, "PBEsol": 1047}, "normal_intensity_km_per_mol": {"r²SCAN+rVV10": 0.8, "rev-vdW-DF2": 0.0, "PBEsol": 0.2}, "in_plane_intensity_km_per_mol": {"PBEsol": 0.8}}, {"assignment": "rock of CH₃ on N", "at": "C111 C113", "share_percent": 79, "modes": 2, "harmonic_per_cm": {"r²SCAN+rVV10": 1079, "rev-vdW-DF2": 1044, "PBEsol": 1036}, "range_per_cm": [1077, 1090], "harmonic_with_D_per_cm": 831, "normal_intensity_km_per_mol": {"r²SCAN+rVV10": 0.5, "rev-vdW-DF2": 0.5, "PBEsol": 0.1}, "in_plane_intensity_km_per_mol": {"PBEsol": 7.4}}, {"assignment": "bend of OH on Si", "at": "O97", "share_percent": 43, "mixed_with": "Si–O stretch of OH on Si (24%); motion of the slab's own bonds (17%)", "modes": 1, "harmonic_per_cm": {"r²SCAN+rVV10": 1061, "rev-vdW-DF2": 1044, "PBEsol": 1067}, "normal_intensity_km_per_mol": {"r²SCAN+rVV10": 2.0, "rev-vdW-DF2": 2.6, "PBEsol": 4.1}, "in_plane_intensity_km_per_mol": {"PBEsol": 17}}, {"assignment": "antisymmetric Si–O stretch of OH on Si", "at": "O93", "share_percent": 35, "mixed_with": "bend of OH on Si (21%)", "modes": 1, "harmonic_per_cm": {"r²SCAN+rVV10": 1039, "rev-vdW-DF2": 1020, "PBEsol": 1031}, "normal_intensity_km_per_mol": {"r²SCAN+rVV10": 21, "rev-vdW-DF2": 8.0, "PBEsol": 7.7}, "in_plane_intensity_km_per_mol": {"PBEsol": 56}, "bond_Å": {"r²SCAN+rVV10": 1.606, "rev-vdW-DF2": 1.619, "PBEsol": 1.614}, "force_constant_eV_per_Å2": 29.8}, {"assignment": "bend of CH on two C and Hf", "at": "C101 C102 C103 C104 C105", "share_percent": 45, "mixed_with": "C–C stretch of CH on two C and Hf (28%)", "modes": 2, "harmonic_per_cm": {"r²SCAN+rVV10": 1033, "rev-vdW-DF2": 1005, "PBEsol": 1004}, "range_per_cm": [1029, 1036], "by_field_per_cm": {"normal": 1030, "in_plane": 1035}, "harmonic_with_D_per_cm": 785, "normal_intensity_km_per_mol": {"r²SCAN+rVV10": 52, "rev-vdW-DF2": 21, "PBEsol": 19}, "in_plane_intensity_km_per_mol": {"PBEsol": 46}}, {"assignment": "Si–O stretch of O on Hf and Si", "at": "O92", "share_percent": 53, "modes": 1, "harmonic_per_cm": {"r²SCAN+rVV10": 1032, "rev-vdW-DF2": 999, "PBEsol": 1011}, "normal_intensity_km_per_mol": {"r²SCAN+rVV10": 310, "rev-vdW-DF2": 350, "PBEsol": 360}, "in_plane_intensity_km_per_mol": {"PBEsol": 64}, "bond_Å": {"r²SCAN+rVV10": 1.608, "rev-vdW-DF2": 1.621, "PBEsol": 1.619}, "force_constant_eV_per_Å2": 26.5}, {"assignment": "Si–O stretch of OH on Si", "at": "O97", "share_percent": 36, "mixed_with": "bend of OH on Si (20%); Si–O stretch of O on Hf and Si (17%)", "modes": 2, "harmonic_per_cm": {"r²SCAN+rVV10": 982, "rev-vdW-DF2": 959, "PBEsol": 966}, "range_per_cm": [973, 993], "by_field_per_cm": {"normal": 987, "in_plane": 981}, "normal_intensity_km_per_mol": {"r²SCAN+rVV10": 30, "rev-vdW-DF2": 11, "PBEsol": 13}, "in_plane_intensity_km_per_mol": {"PBEsol": 87}, "bond_Å": {"r²SCAN+rVV10": 1.602, "rev-vdW-DF2": 1.614, "PBEsol": 1.61}, "force_constant_eV_per_Å2": 30.7}, {"assignment": "symmetric N–C stretch of CH₃ on N", "at": "C111 C113", "share_percent": 56, "modes": 1, "harmonic_per_cm": {"r²SCAN+rVV10": 968, "rev-vdW-DF2": 941, "PBEsol": 959}, "harmonic_with_D_per_cm": 838, "normal_intensity_km_per_mol": {"r²SCAN+rVV10": 5.3, "rev-vdW-DF2": 4.8, "PBEsol": 13}, "in_plane_intensity_km_per_mol": {"PBEsol": 230}, "bond_Å": {"r²SCAN+rVV10": 1.454, "rev-vdW-DF2": 1.459, "PBEsol": 1.449}, "force_constant_eV_per_Å2": 19.8}, {"assignment": "Si–O stretch of O on Hf and Si", "at": "O92 O99", "share_percent": 46, "mixed_with": "motion of the slab's own bonds (16%)", "modes": 1, "harmonic_per_cm": {"r²SCAN+rVV10": 960, "rev-vdW-DF2": 928, "PBEsol": 933}, "normal_intensity_km_per_mol": {"r²SCAN+rVV10": 0.4, "rev-vdW-DF2": 2.6, "PBEsol": 1.3}, "in_plane_intensity_km_per_mol": {"PBEsol": 1500}, "bond_Å": {"r²SCAN+rVV10": 1.612, "rev-vdW-DF2": 1.625, "PBEsol": 1.623}, "force_constant_eV_per_Å2": 25.6}, {"assignment": "bend of CH on two C and Hf", "at": "C101 C102 C103 C104 C105", "modes": 2, "harmonic_per_cm": {"r²SCAN+rVV10": 923, "rev-vdW-DF2": 896, "PBEsol": 901}, "range_per_cm": [909, 923], "harmonic_with_D_per_cm": 749, "normal_intensity_km_per_mol": {"r²SCAN+rVV10": 0.0, "rev-vdW-DF2": 0.7, "PBEsol": 5.4}, "in_plane_intensity_km_per_mol": {"PBEsol": 580}}, {"assignment": "Si–O stretch of OH on Si", "at": "O90", "share_percent": 67, "mixed_with": "motion of the slab's own bonds (16%)", "modes": 1, "harmonic_per_cm": {"r²SCAN+rVV10": 919, "rev-vdW-DF2": 894, "PBEsol": 899}, "harmonic_with_D_per_cm": 918, "normal_intensity_km_per_mol": {"r²SCAN+rVV10": 0.4, "rev-vdW-DF2": 0.0, "PBEsol": 0.6}, "in_plane_intensity_km_per_mol": {"PBEsol": 240}, "bond_Å": {"r²SCAN+rVV10": 1.625, "rev-vdW-DF2": 1.638, "PBEsol": 1.636}, "force_constant_eV_per_Å2": 26.9}, {"assignment": "symmetric Si–O stretch of OH on Si", "at": "O95", "share_percent": 67, "modes": 1, "harmonic_per_cm": {"r²SCAN+rVV10": 903, "rev-vdW-DF2": 875, "PBEsol": 878}, "harmonic_with_D_per_cm": 911, "normal_intensity_km_per_mol": {"r²SCAN+rVV10": 46, "rev-vdW-DF2": 34, "PBEsol": 10}, "in_plane_intensity_km_per_mol": {"PBEsol": 16}, "bond_Å": {"r²SCAN+rVV10": 1.628, "rev-vdW-DF2": 1.642, "PBEsol": 1.64}, "force_constant_eV_per_Å2": 25.9}, {"assignment": "bend of OH on Si", "at": "O90 O93", "share_percent": 58, "mixed_with": "antisymmetric Si–O stretch of OH on Si (23%)", "modes": 1, "harmonic_per_cm": {"r²SCAN+rVV10": 890, "rev-vdW-DF2": 869, "PBEsol": 882}, "normal_intensity_km_per_mol": {"r²SCAN+rVV10": 5.0, "rev-vdW-DF2": 10, "PBEsol": 23}, "in_plane_intensity_km_per_mol": {"PBEsol": 100}}, {"assignment": "skeletal bend at CH on two C and Hf", "at": "C101 C102 C103 C104", "share_percent": 55, "mixed_with": "skeletal bend at Hf on five C, N and two O (21%); bend of CH on two C and Hf (19%)", "modes": 2, "harmonic_per_cm": {"r²SCAN+rVV10": 860, "rev-vdW-DF2": 833, "PBEsol": 828}, "normal_intensity_km_per_mol": {"r²SCAN+rVV10": 0.3, "rev-vdW-DF2": 0.2, "PBEsol": 0.4}, "in_plane_intensity_km_per_mol": {"PBEsol": 1.8}}, {"assignment": "bend of CH on two C and Hf", "at": "C101 C102 C103 C104 C105", "modes": 3, "harmonic_per_cm": {"r²SCAN+rVV10": 825, "rev-vdW-DF2": 797, "PBEsol": 798}, "range_per_cm": [812, 825], "harmonic_with_D_per_cm": 628, "normal_intensity_km_per_mol": {"r²SCAN+rVV10": 130, "rev-vdW-DF2": 120, "PBEsol": 120}, "in_plane_intensity_km_per_mol": {"PBEsol": 7.2}}, {"assignment": "torsion of OH on Si", "at": "O97", "share_percent": 46, "mixed_with": "motion of the slab's own bonds (26%); skeletal bend at Si on four O (20%)", "coupling_percent": 7, "modes": 1, "harmonic_per_cm": {"r²SCAN+rVV10": 767, "rev-vdW-DF2": 762, "PBEsol": 817}, "normal_intensity_km_per_mol": {"r²SCAN+rVV10": 3.3, "rev-vdW-DF2": 1.5, "PBEsol": 1.8}, "in_plane_intensity_km_per_mol": {"PBEsol": 180}}, {"assignment": "Hf–N stretch of N on two C and Hf", "at": "N112", "share_percent": 47, "mixed_with": "rock of CH₃ on N (30%); symmetric N–C stretch of CH₃ on N (19%)", "modes": 1, "harmonic_per_cm": {"r²SCAN+rVV10": 550, "rev-vdW-DF2": 535, "PBEsol": 532}, "harmonic_with_D_per_cm": 488, "normal_intensity_km_per_mol": {"r²SCAN+rVV10": 1.7, "rev-vdW-DF2": 1.3, "PBEsol": 0.6}, "in_plane_intensity_km_per_mol": {"PBEsol": 43}, "bond_Å": {"r²SCAN+rVV10": 2.005, "rev-vdW-DF2": 2.015, "PBEsol": 2.003}, "force_constant_eV_per_Å2": 18.7}], "strongest_left_out_for_their_coupling": ["torsion of OH on Si", "skeletal bend at CH on two C and Hf", "Hf–O stretch of O on Hf and Si", "symmetric Hf–C stretch of CH on two C and Hf", "skeletal bend at N on two C and Hf", "skeletal bend at Si on four O"], "agreement": "rev-vdW-DF2's wavenumbers lie a mean 2.7% below r²SCAN+rVV10's, and it agrees on the order of 153 of 153 pairs of bands 20 to 200 cm⁻¹ apart. PBEsol's wavenumbers lie a mean 2.4% below r²SCAN+rVV10's, and it agrees on the order of 150 of 153 pairs of bands 20 to 200 cm⁻¹ apart.", "positions_Å": "Si69 5.90 11.32 13.12; Si71 10.12 12.95 13.30; Si72 8.08 18.51 13.48; Si74 7.15 13.94 13.62; Si79 11.05 18.41 13.55; O90 7.10 10.33 13.62; H91 8.00 10.62 13.43; O92 10.98 13.50 14.53; O93 7.01 19.51 14.11; H94 6.91 20.43 13.84; O95 8.11 17.16 14.42; H96 9.03 16.92 14.61; O97 7.02 14.85 14.93; H98 7.26 15.79 14.81; O99 11.01 17.00 14.34; Hf100 11.64 15.27 15.20; C101 12.43 15.40 17.53; C102 11.61 16.54 17.35; C103 10.27 16.10 17.19; C104 10.27 14.69 17.27; C105 11.60 14.26 17.47; H106 13.50 15.41 17.68; H107 11.94 17.57 17.32; H108 9.41 16.73 17.02; H109 9.40 14.05 17.14; H110 11.93 13.23 17.54; C111 14.38 16.40 14.71; N112 13.55 15.21 14.60; C113 14.36 14.03 14.37; H114 13.78 17.29 14.92; H115 15.12 16.31 15.52; H116 14.93 16.58 13.78; H117 14.95 14.13 13.45; H118 15.06 13.84 15.20; H119 13.72 13.14 14.27"}, "after_the_step": {"moving_atoms": "HfSi₅C₅H₈O₆", "modes_given": "33 of 75", "bands": [{"assignment": "O–H stretch of OH on Si", "at": "O93", "modes": 1, "harmonic_per_cm": {"r²SCAN+rVV10": 3820, "rev-vdW-DF2": 3690, "PBEsol": 3718}, "with_anharmonicity_per_cm": 3635, "harmonic_with_D_per_cm": 2782, "normal_intensity_km_per_mol": {"r²SCAN+rVV10": 0.4, "rev-vdW-DF2": 0.5, "PBEsol": 0.6}, "in_plane_intensity_km_per_mol": {"PBEsol": 180}, "bond_Å": {"r²SCAN+rVV10": 0.961, "rev-vdW-DF2": 0.972, "PBEsol": 0.972}, "force_constant_eV_per_Å2": 49.8}, {"assignment": "O–H stretch of weakly hydrogen-bonded OH on Si", "at": "O90", "modes": 1, "harmonic_per_cm": {"r²SCAN+rVV10": 3803, "rev-vdW-DF2": 3668, "PBEsol": 3676}, "with_anharmonicity_per_cm": 3613, "harmonic_with_D_per_cm": 2769, "normal_intensity_km_per_mol": {"r²SCAN+rVV10": 5.8, "rev-vdW-DF2": 6.1, "PBEsol": 8.6}, "in_plane_intensity_km_per_mol": {"PBEsol": 200}, "bond_Å": {"r²SCAN+rVV10": 0.962, "rev-vdW-DF2": 0.973, "PBEsol": 0.974}, "force_constant_eV_per_Å2": 49.5, "hydrogen_bond": "2.36 Å from H to O"}, {"assignment": "O–H stretch of hydrogen-bonded OH on Si", "at": "O97", "modes": 1, "harmonic_per_cm": {"r²SCAN+rVV10": 3669, "rev-vdW-DF2": 3520, "PBEsol": 3456}, "with_anharmonicity_per_cm": 3456, "harmonic_with_D_per_cm": 2674, "normal_intensity_km_per_mol": {"r²SCAN+rVV10": 0.0, "rev-vdW-DF2": 0.0, "PBEsol": 0.0}, "in_plane_intensity_km_per_mol": {"PBEsol": 780}, "bond_Å": {"r²SCAN+rVV10": 0.968, "rev-vdW-DF2": 0.98, "PBEsol": 0.984}, "force_constant_eV_per_Å2": 46.5, "hydrogen_bond": "1.98 Å from H to O"}, {"assignment": "C–H stretch of CH on two C and Hf", "at": "C101 C102 C103 C104 C105", "modes": 5, "harmonic_per_cm": {"r²SCAN+rVV10": 3228, "rev-vdW-DF2": 3147, "PBEsol": 3153}, "range_per_cm": [3204, 3237], "with_anharmonicity_per_cm": 3104, "harmonic_with_D_per_cm": 2396, "normal_intensity_km_per_mol": {"r²SCAN+rVV10": 0.4, "rev-vdW-DF2": 0.2, "PBEsol": 0.6}, "in_plane_intensity_km_per_mol": {"PBEsol": 8.0}, "bond_Å": {"r²SCAN+rVV10": 1.081, "rev-vdW-DF2": 1.089, "PBEsol": 1.091}, "force_constant_eV_per_Å2": 33.8}, {"assignment": "bend of CH on two C and Hf", "at": "C101 C102 C103 C104 C105", "share_percent": 45, "mixed_with": "C–C stretch of CH on two C and Hf (36%)", "modes": 2, "harmonic_per_cm": {"r²SCAN+rVV10": 1465, "rev-vdW-DF2": 1426, "PBEsol": 1426}, "normal_intensity_km_per_mol": {"r²SCAN+rVV10": 0.1, "rev-vdW-DF2": 0.1, "PBEsol": 0.1}, "in_plane_intensity_km_per_mol": {"PBEsol": 6.3}}, {"assignment": "C–C stretch of CH on two C and Hf", "at": "C102 C103 C104 C105", "share_percent": 72, "modes": 2, "harmonic_per_cm": {"r²SCAN+rVV10": 1392, "rev-vdW-DF2": 1358, "PBEsol": 1373}, "harmonic_with_D_per_cm": 1364, "normal_intensity_km_per_mol": {"r²SCAN+rVV10": 0.0, "rev-vdW-DF2": 0.1, "PBEsol": 0.0}, "in_plane_intensity_km_per_mol": {"PBEsol": 0.4}, "bond_Å": {"r²SCAN+rVV10": 1.416, "rev-vdW-DF2": 1.422, "PBEsol": 1.419}, "force_constant_eV_per_Å2": 29.0}, {"assignment": "bend of CH on two C and Hf", "at": "C101 C102 C103 C104 C105", "modes": 1, "harmonic_per_cm": {"r²SCAN+rVV10": 1279, "rev-vdW-DF2": 1243, "PBEsol": 1227}, "harmonic_with_D_per_cm": 1005, "normal_intensity_km_per_mol": {"r²SCAN+rVV10": 0.1, "rev-vdW-DF2": 0.1, "PBEsol": 0.1}, "in_plane_intensity_km_per_mol": {"PBEsol": 0.2}}, {"assignment": "bend of CH on two C and Hf", "at": "C101 C102 C103 C104 C105", "share_percent": 80, "mixed_with": "C–C stretch of CH on two C and Hf (19%)", "modes": 2, "harmonic_per_cm": {"r²SCAN+rVV10": 1082, "rev-vdW-DF2": 1054, "PBEsol": 1048}, "normal_intensity_km_per_mol": {"r²SCAN+rVV10": 1.2, "rev-vdW-DF2": 1.1, "PBEsol": 1.8}, "in_plane_intensity_km_per_mol": {"PBEsol": 3.7}}, {"assignment": "bend of CH on two C and Hf", "at": "C101 C102 C103 C104 C105", "share_percent": 58, "mixed_with": "C–C stretch of CH on two C and Hf (32%)", "modes": 2, "harmonic_per_cm": {"r²SCAN+rVV10": 1035, "rev-vdW-DF2": 1008, "PBEsol": 1010}, "range_per_cm": [1031, 1037], "harmonic_with_D_per_cm": 786, "normal_intensity_km_per_mol": {"r²SCAN+rVV10": 7.5, "rev-vdW-DF2": 8.4, "PBEsol": 6.9}, "in_plane_intensity_km_per_mol": {"PBEsol": 54}}, {"assignment": "Si–O stretch of O on Hf and Si", "at": "O92 O95 O99", "share_percent": 51, "mixed_with": "Si–O stretch of OH on Si (19%)", "modes": 1, "harmonic_per_cm": {"r²SCAN+rVV10": 1022, "rev-vdW-DF2": 998, "PBEsol": 1004}, "harmonic_with_D_per_cm": 1017, "normal_intensity_km_per_mol": {"r²SCAN+rVV10": 280, "rev-vdW-DF2": 21, "PBEsol": 110}, "in_plane_intensity_km_per_mol": {"PBEsol": 86}, "bond_Å": {"r²SCAN+rVV10": 1.617, "rev-vdW-DF2": 1.629, "PBEsol": 1.626}, "force_constant_eV_per_Å2": 25.4}, {"assignment": "bend of OH on Si", "at": "O97", "share_percent": 26, "mixed_with": "Si–O stretch of O on Hf and Si (24%); Si–O stretch of OH on Si (18%)", "modes": 1, "harmonic_per_cm": {"r²SCAN+rVV10": 1012, "rev-vdW-DF2": 987, "PBEsol": 995}, "normal_intensity_km_per_mol": {"r²SCAN+rVV10": 120, "rev-vdW-DF2": 370, "PBEsol": 270}, "in_plane_intensity_km_per_mol": {"PBEsol": 260}}, {"assignment": "Si–O stretch of OH on Si", "at": "O90", "share_percent": 71, "mixed_with": "motion of the slab's own bonds (20%)", "modes": 1, "harmonic_per_cm": {"r²SCAN+rVV10": 980, "rev-vdW-DF2": 953, "PBEsol": 962}, "harmonic_with_D_per_cm": 952, "normal_intensity_km_per_mol": {"r²SCAN+rVV10": 0.3, "rev-vdW-DF2": 0.7, "PBEsol": 0.2}, "in_plane_intensity_km_per_mol": {"PBEsol": 150}, "bond_Å": {"r²SCAN+rVV10": 1.615, "rev-vdW-DF2": 1.628, "PBEsol": 1.623}, "force_constant_eV_per_Å2": 28.7}, {"assignment": "Si–O stretch of O on Hf and Si", "at": "O92 O95 O99", "share_percent": 42, "mixed_with": "Si–O stretch of OH on Si (26%)", "modes": 4, "harmonic_per_cm": {"r²SCAN+rVV10": 945, "rev-vdW-DF2": 914, "PBEsol": 923}, "range_per_cm": [909, 959], "by_field_per_cm": {"normal": 954, "in_plane": 944}, "harmonic_with_D_per_cm": 940, "normal_intensity_km_per_mol": {"r²SCAN+rVV10": 110, "rev-vdW-DF2": 94, "PBEsol": 96}, "in_plane_intensity_km_per_mol": {"PBEsol": 1200}, "bond_Å": {"r²SCAN+rVV10": 1.617, "rev-vdW-DF2": 1.629, "PBEsol": 1.626}, "force_constant_eV_per_Å2": 25.5}, {"assignment": "bend of CH on two C and Hf", "at": "C101 C102 C103 C104 C105", "modes": 2, "harmonic_per_cm": {"r²SCAN+rVV10": 921, "rev-vdW-DF2": 892, "PBEsol": 892}, "range_per_cm": [919, 927], "by_field_per_cm": {"normal": 927, "in_plane": 920}, "normal_intensity_km_per_mol": {"r²SCAN+rVV10": 13, "rev-vdW-DF2": 5.8, "PBEsol": 2.0}, "in_plane_intensity_km_per_mol": {"PBEsol": 60}}, {"assignment": "bend of OH on Si", "at": "O90 O93", "share_percent": 54, "mixed_with": "Si–O stretch of OH on Si (26%)", "modes": 2, "harmonic_per_cm": {"r²SCAN+rVV10": 880, "rev-vdW-DF2": 856, "PBEsol": 857}, "range_per_cm": [876, 886], "normal_intensity_km_per_mol": {"r²SCAN+rVV10": 60, "rev-vdW-DF2": 51, "PBEsol": 57}, "in_plane_intensity_km_per_mol": {"PBEsol": 530}}, {"assignment": "skeletal bend at CH on two C and Hf", "at": "C101 C102 C103 C104", "share_percent": 54, "mixed_with": "skeletal bend at Hf on five C and three O (21%); bend of CH on two C and Hf (19%)", "modes": 2, "harmonic_per_cm": {"r²SCAN+rVV10": 863, "rev-vdW-DF2": 835, "PBEsol": 830}, "range_per_cm": [859, 865], "normal_intensity_km_per_mol": {"r²SCAN+rVV10": 2.2, "rev-vdW-DF2": 1.1, "PBEsol": 0.3}, "in_plane_intensity_km_per_mol": {"PBEsol": 3.4}}, {"assignment": "bend of CH on two C and Hf", "at": "C101 C102 C103 C104 C105", "modes": 3, "harmonic_per_cm": {"r²SCAN+rVV10": 835, "rev-vdW-DF2": 809, "PBEsol": 807}, "range_per_cm": [825, 843], "harmonic_with_D_per_cm": 649, "normal_intensity_km_per_mol": {"r²SCAN+rVV10": 120, "rev-vdW-DF2": 110, "PBEsol": 110}, "in_plane_intensity_km_per_mol": {"PBEsol": 7.8}}], "strongest_left_out_for_their_coupling": ["skeletal bend at CH on two C and Hf", "torsion of OH on Si", "Hf–O stretch of O on Hf and Si", "skeletal bend at Hf on five C and three O", "skeletal bend at Si on four O"], "agreement": "rev-vdW-DF2's wavenumbers lie a mean 2.9% below r²SCAN+rVV10's, and it agrees on the order of 45 of 45 pairs of bands 20 to 200 cm⁻¹ apart. PBEsol's wavenumbers lie a mean 2.8% below r²SCAN+rVV10's, and it agrees on the order of 45 of 45 pairs of bands 20 to 200 cm⁻¹ apart.", "positions_Å": "Si69 5.89 11.36 13.11; Si71 10.03 13.03 13.29; Si72 8.38 17.68 13.34; Si74 7.03 14.04 13.56; Si79 11.16 18.40 13.61; O90 7.10 10.44 13.64; H91 7.96 10.52 13.22; O92 10.79 13.70 14.55; O93 7.09 17.84 14.33; H94 6.42 18.50 14.11; O95 8.97 16.22 13.68; O97 6.77 14.96 14.85; H98 6.79 15.92 14.73; O99 11.55 17.04 14.39; Hf100 10.33 15.61 15.00; C101 10.45 14.79 17.37; C102 11.08 16.05 17.34; C103 10.10 17.03 17.04; C104 8.87 16.37 16.85; C105 9.08 14.98 17.05; H106 10.93 13.84 17.53; H107 12.13 16.24 17.50; H108 10.28 18.09 16.92; H109 7.93 16.83 16.59; H110 8.33 14.20 16.94"}, "difference_spectrum": {"about": "r²SCAN+rVV10's harmonic spectrum of the moving groups alone, after the step less before, for a field along the normal, with Gaussian lines 20 cm⁻¹ wide at half height. These are its largest peaks above 1120 cm⁻¹ that come from the bands given, each as the km/mol of one line of the same height. A band that only shifts makes a loss beside a gain, though one of the two can be too low or too weak to be listed. Gases aren't included. Nor are any groups that were held, whose intensities can change by as much or more, as an adsorbate screens or turns them.", "peaks": [{"per_cm": 3803, "gain": 5.9, "mostly": "O–H stretch of weakly hydrogen-bonded OH on Si"}, {"per_cm": 3601, "loss": 22, "mostly": "O–H stretch of hydrogen-bonded OH on Si"}, {"per_cm": 3008, "loss": 28, "mostly": "antisymmetric C–H stretch of CH₃ on N"}, {"per_cm": 2952, "loss": 1.3, "mostly": "symmetric C–H stretch of CH₃ on N"}, {"per_cm": 1473, "loss": 13, "mostly": "antisymmetric deformation of CH₃ on N"}, {"per_cm": 1141, "loss": 29, "mostly": "bend of OH on Si"}]}, "run_times": ["r²SCAN+rVV10 relaxation in VASP, after a rough warm-up in PBEsol, 2 runs (109 to 119 atoms): 1,554 to 1,563 s each on 32 vCPUs (AMD EPYC).", "r²SCAN+rVV10 force constants and dipole derivatives by finite differences in VASP, after a rough warm-up in PBEsol, 24 runs (109 to 119 atoms): 1,015 to 6,364 s each on 32 vCPUs (AMD EPYC, Intel Xeon).", "rev-vdW-DF2 relaxation in VASP, after a rough warm-up in PBEsol, 2 runs (109 to 119 atoms): 1,956 to 2,130 s each on 16 vCPUs (AMD EPYC).", "rev-vdW-DF2 force constants and dipole derivatives by finite differences in VASP, after a rough warm-up in PBEsol, 18 runs (109 to 119 atoms): 1,026 to 8,378 s each on 16 vCPUs (AMD EPYC, Intel Xeon).", "PBEsol relaxation in VASP, after a rough warm-up in PBEsol, 2 runs (109 to 119 atoms): 1,033 to 1,827 s each on 16 vCPUs (AMD EPYC).", "PBEsol force constants and dipole derivatives by finite differences in VASP, after a rough warm-up in PBEsol, 18 runs (109 to 119 atoms): 477 to 4,109 s each on 16 vCPUs (AMD EPYC, Intel Xeon).", "PBEsol Born charges by perturbation theory in VASP, after a rough warm-up in PBEsol, 2 runs (109 to 119 atoms): 2,144 to 2,701 s each on 16 vCPUs (AMD EPYC)."]}